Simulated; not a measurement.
{"formula": "Y2NiAs", "space_group": "Amm2", "property": "relaxed structure and formation energy", "method": {"name": "r²SCAN", "program": "dft", "known_error": "On compounds other than oxides and halides in our tests, it missed measured formation enthalpies by 0.06 eV per atom and volumes by 1.6% on average. Its competing phases and elements may have used any of our builds. Put on one zero, their energies agreed within 0.13 meV per atom in nine of ten, but about one magnetic run in fifty ended in another state."}, "notes": ["A learned potential took the relaxation's first steps, and DFT finished it. No distortion of lower symmetry was looked for, except any that an order of spins or orbitals brings, so the crystal may be unstable against one.", "The hull is built from a list of measured and predicted phases of these elements, in the same method. Most of those were relaxed by a learned potential and then loosely by DFT, which in a few left the potential's cell as it was.", "In our tests the cohesive energies of 22 transition metals missed by 0.4 eV per atom on average, and a compound carries its elements' errors in proportion.", "The states at the Fermi level are averaged over about 0.1 eV.", "A label such as Y1 counts that element's sites, in the structure's order.", "The formation energy is relative to hcp Y (ferromagnetic in r²SCAN, unlike the real metal; the moments lower that metal by about 40 meV per Y atom), ferromagnetic fcc Ni and black As (not its usual form).", "Our list of phases has no other structure of this formula, so none was compared."], "values": {"formation_energy_eV_per_atom": -1.004, "energy_above_hull_meV_per_atom": 91, "cohesive_energy_eV_per_atom": 4.95, "band_gap_eV": 0.0, "states_at_fermi_level_per_eV_per_atom": 0.53, "unenhanced_sommerfeld_coefficient_mJ_per_K2_per_mol_of_atoms": 1.24, "density_g_per_cm3": 6.06, "volume_Å3_per_atom": 21.35, "magnetic_order": "none", "dimensions_of_bonding": 3, "is_polar": true, "nearest_neighbours_Å": {"Ni–As": 2.61, "Y–Ni": 2.9, "Y–As": 2.93}, "neighbours": {"Y1": "4 As at 2.93 Å, 3 Ni (1 at 2.94 and 2 at 3.09 Å) and 6 Y (2 at 3.60 and 4 at 3.67 Å)", "Y2": "4 Ni at 2.90 Å, 3 As (2 at 2.99 and 1 at 3.07 Å) and 6 Y (2 at 3.60 and 4 at 3.67 Å)", "Ni": "2 As at 2.61 Å (102° apart) and 7 Y (4 at 2.90, 1 at 2.94 and 2 at 3.09 Å)", "As": "2 Ni at 2.61 Å (102° apart) and 7 Y (4 at 2.93, 2 at 2.99 and 1 at 3.07 Å)"}, "shortest_distances_of_other_pairs_Å": {"Ni–Ni": 3.96}, "lowest_mixture_of_other_formulas": [{"formula": "YAs", "space_group": "Fm-3m", "share_of_atoms": 0.5, "formation_energy_eV_per_atom": -1.816, "structure_is_from": "the Materials Project"}, {"formula": "YNi", "space_group": "Pnma", "share_of_atoms": 0.5, "formation_energy_eV_per_atom": -0.374, "structure_is_from": "the Materials Project"}], "energy_above_that_mixture_meV_per_atom": 91}, "structure": {"cell": {"a": 4.063, "b": 3.958, "c": 10.621}, "sites": [["Y", "2a", 0, 0, 0], ["Y", "2b", 0.5, 0, 0.2804], ["Ni", "2a", 0, 0, 0.7235], ["As", "2b", 0.5, 0, 0.5691]], "relaxed_in": "r²SCAN", "before_relaxation": {"source": "a calculated one from the Alexandria database", "space_group": "Amm2", "cell": {"a": 4.095, "b": 3.953, "c": 10.658}, "sites": [["Y", "2a", 0, 0, 0], ["Y", "2b", 0.5, 0, 0.2815], ["Ni", "2a", 0, 0, 0.7221], ["As", "2b", 0.5, 0, 0.5687]]}}, "notes_on_the_results": {"notes": ["Through its 4 As, Y1 shares edges with 6 Y, and corners with 12 Y (Y–As–Y 75 to 151°). Through its 3 As, Y2 shares edges with 2 Y, and corners with 14 Y (Y–As–Y 75 to 139°). That count leaves out Ni.", "No lower state came from starting with parallel or opposed spins. The first, coarse run had moments, which died in the relaxation."]}, "run_times": {"relaxation_and_ground_state": ["The learned potential PET-OMat, first guess at the structure, which DFT may not use (4 atoms): 8 s on 4 vCPUs (Intel Xeon).", "r²SCAN single point, 10 runs: from 9 s (4 atoms, 400 k-points, light settings) to 1.7 min (8 atoms, 210 k-points, spin-polarised, light settings) on 4 vCPUs (Intel Xeon), summing to 5.5 min.", "r²SCAN single point, 2 runs (8 atoms, spin-polarised, light settings): 13 s (270 k-points) and 18 s (200 k-points) on 16 vCPUs (AMD EPYC).", "r²SCAN relaxation, 3 runs (4 atoms): from 16 s (2,560 k-points, 4 steps) to 18 s (480 k-points, spin-polarised, 5 steps) on 16 vCPUs (AMD EPYC), summing to 51 s.", "r²SCAN single point with band energies (4 atoms, 560 k-points, bands at 418 k-points): 25 s on 4 vCPUs (Intel Xeon).", "Together these used 46 vCPU-minutes."]}}